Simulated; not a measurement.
{"formula": "Cr3B7O13Cl", "space_group": "F-43c", "property": "orbital make-up of the electronic states", "method": {"name": "r²SCAN+U (U = 1 eV on Cr), with Löwdin's projections of the states", "program": "our DFT code", "known_error": "In our tests on eleven compounds of Cr to Ni, VASP's U, which acts on other orbitals than our DFT code's, gave the d states 1 to 9 points more of the valence edge, in one made the lowest empty state another band's, and moved the d states' centre up by up to 0.4 eV and the anion's p down by up to 0.6 in the five where those were compared, while another choice of orbitals often changes a share by 10 to 60% of itself."}, "notes": ["Our DFT code projects the states on free atoms' orbitals, made orthogonal by Löwdin's method, and our own script averages over energy, so counts and shares are approximate.", "A shell's centre is the mean energy of the middle 80% of its filled states, over all its element's atoms, and its marks are the means around their 10% and 90% points. Its count includes its share of the bonds, so a formally empty shell has one too.", "Energies are from the valence-band top, and states are counted down to −12 eV. A shell may have gaps between its marks, so its centre is a mean and needn't be a level. Weight in a distant band can pull a mark far out, and the centre too.", "The U lowers the filled states of the shell that it acts on and raises the empty ones, so these figures depend on its size.", "The shares of the highest filled and the lowest empty state are means over any states that are degenerate with them. Those within 0.3 eV can differ, since a flatter band nearby can outweigh that state.", "The rest of the states lies in shells that aren't named, such as most elements' outer s, or in no orbital, as between the atoms. Most metals' empty p shells aren't projected on, so their neighbours' counts and shares take in part of that weight.", "The remaining notes are on the crystal's structure and ground state.", "In our tests on oxides, the gap in r²SCAN with a U missed measured ones by 0.5 eV on average, and was about as often too wide as too narrow.", "r²SCAN+U can choose the wrong magnetic order, or give one to a crystal that really has none."], "caution": "Some of these results are doubtful; see the notes after them.", "values": {"filled_shells": {"Cr 3d": {"electrons_per_atom": 4.4, "centre_eV": -1.38, "lower_mark_eV": -5.1, "upper_mark_eV": 0.0}, "B 2p": {"electrons_per_atom": 1.1, "centre_eV": -8.09, "lower_mark_eV": -10.2, "upper_mark_eV": -5.0}, "O 2p": {"electrons_per_atom": 4.9, "centre_eV": -5.95, "lower_mark_eV": -10.0, "upper_mark_eV": -3.2}, "Cl 3p": {"electrons_per_atom": 5.7, "centre_eV": -2.92, "lower_mark_eV": -4.0, "upper_mark_eV": -1.6}}, "shares_within_0.3_eV_of_the_valence_band_top_percent": {"Cr 3d": 76, "Cl 3p": 14, "O 2p": 4, "the rest": 6}, "shares_within_0.3_eV_of_the_conduction_band_bottom_percent": {"Cr 3d": 77, "O 2p": 13, "B 2p": 2, "the rest": 8}, "shares_of_the_highest_filled_state_percent": {"Cr 3d": 73, "Cl 3p": 16, "O 2p": 4, "the rest": 7}, "shares_of_the_lowest_empty_state_percent": {"Cr 3d": 77, "O 2p": 12, "B 2p": 2, "the rest": 9}}, "structure": {"cell": {"a": 12.114}, "sites": [["Cr", "24c", 0, 0.25, 0.25], ["B", "24d", 0.25, 0, 0], ["B", "32e", 0.08, 0.08, 0.08], ["O", "8a", 0, 0, 0], ["O", "96h", 0.0189, 0.0966, 0.1797], ["Cl", "8b", 0.25, 0.25, 0.25]], "relaxed_in": "r²SCAN+U (U = 1 eV on Cr)", "starting_structure": "a measured one from the Crystallography Open Database"}, "ground_state": {"method": "r²SCAN+U", "program": "our DFT code", "energy_above_hull_meV_per_atom": 0, "magnetic_order": "antiferromagnetic"}, "notes_on_the_results": {"notes": ["What a shell has below the lowest energy that is counted, as in the 2s bands of N, O and F, is left out, so its count can be short. That limit may run through a band here, so the marks and centres of B 2p and O 2p may depend on it.", "The remaining notes are on the crystal's structure and ground state.", "The lowest calculated mixture of competing phases rests on the fitted energy of Cr, with which that metal's compounds are usually off by 0.1 eV for each of its atoms, and seldom by over 0.3. Alloys and other metal-rich compounds of Cr are left out in r²SCAN+U, and one of them might lower the mixture.", "The electrons with a U may settle in several states, and this is the lowest that a search found in this cell."]}, "run_times": {"this_property": ["Our DFT code, r²SCAN+U single point with density of states (48 atoms, 4×4×4 k-mesh, 8×8×8 k-mesh for the density of states, spin-polarised): 5.0 min on 16 vCPUs (AMD EPYC)."]}}